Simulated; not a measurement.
{"formula": "Co3N", "space_group": "P6_322", "property": "Raman spectrum", "method": {"name": "harmonic modes at Γ, from force constants by displacements in r²SCAN", "program": "The DFT code, with our own scripts for the modes and their symmetries", "known_error": "In our tests on 8 metals, half of 23 measured Raman lines were met within 2.1%, but three were 13 to 15% off."}, "notes": ["Only a few kinds of bond are examined in naming a mode's motion, so it may also stretch others.", "The lines' areas aren't calculated.", "The magnetic order has less symmetry than the atoms, and the modes are averaged over its domains, so any splitting that it causes is left out.", "Scattering by magnons is left out.", "The k-points can move a metal's low modes far: in our tests a denser mesh raised one by half in one metal, and made a large imaginary one real in another.", "The remaining notes are on the crystal's structure and ground state.", "r²SCAN can give a metal moments that are too large, or that the real one lacks, and can choose the wrong order.", "r²SCAN puts the magnetic metals Cr, Fe and Co too low in energy beside many of their compounds, so this crystal's energy above the hull may be too high."], "caution": "Some of these results are doubtful; see the notes after them.", "structure": {"cell": {"a": 4.538, "c": 4.339}, "sites": [["Co", "6g", 0.3263, 0, 0], ["N", "2c", "1/3", "2/3", 0.25]], "relaxed_in": "r²SCAN", "starting_structure": "a calculated one from the Materials Cloud three-dimensional crystals database, as copied in the data set Massive Atomic Diversity"}, "values": {"lines_allowed_by_symmetry": 8, "strongest_line_cm-1": null, "strongest_line_percent_of_area": null, "strongest_line_efficiency_1e-9_per_cm_per_sr": null, "total_efficiency_1e-9_per_cm_per_sr": null, "lines": [{"frequency_cm-1": 147, "symmetry": "E2", "kinetic_energy_and_motion": "Co 98%"}, {"frequency_cm-1": 163, "symmetry": "E1", "kinetic_energy_and_motion": "Co 100%"}, {"frequency_cm-1": 177, "symmetry": "E2", "kinetic_energy_and_motion": "Co 98%"}, {"frequency_cm-1": 210, "symmetry": "E1", "kinetic_energy_and_motion": "Co 95%"}, {"frequency_cm-1": 248, "symmetry": "A1", "kinetic_energy_and_motion": "Co 100%"}, {"frequency_cm-1": 257, "symmetry": "E2", "kinetic_energy_and_motion": "Co 97%"}, {"frequency_cm-1": 563, "symmetry": "E2", "kinetic_energy_and_motion": "N 93%; stretches Co–N"}, {"frequency_cm-1": 572, "symmetry": "E1", "kinetic_energy_and_motion": "N 87%; stretches Co–N"}], "optical_modes_by_where_symmetry_allows_them": {"Raman": "A1 + 4E2", "infrared": "2A2", "Raman and infrared": "3E1", "neither Raman nor infrared": "2B1 + 2B2"}}, "ground_state": {"method": "r²SCAN", "program": "dft", "energy_above_hull_meV_per_atom": 174, "magnetic_order": "antiferromagnetic"}, "notes_on_the_results": {"notes": ["In r²SCAN the crystal has no gap, so any laser would be in resonance.", "A separate calculation of its harmonic spectrum, by frozen waves, found no imaginary mode at its own wavevectors.", "The remaining notes are on the crystal's structure and ground state.", "In its magnetic order, a distortion shifts atoms by up to 0.03 Å, which is averaged out in the structure that is given."]}, "run_times": {"this_property": ["r²SCAN finite-difference Γ-point phonons with their ground state (16 atoms, 600 k-points, spin-polarised): 82 min on 16 vCPUs (AMD EPYC)."]}}